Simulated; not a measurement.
{"formula": "CuZrTiSe4", "space_group": "Imma", "property": "barrier to an atom's migration", "of": {"atom": "Cu", "mechanism": "vacancy", "path": "the easiest that leads in all three directions"}, "method": {"name": "r²SCAN in a supercell, on paths from nudged elastic bands in the learned potential PET-OMat", "program": "The DFT code, with UPET 0.3.1 and ASE 3.30 for the paths", "known_error": "For vacancies in eight pure metals in our tests, plain r²SCAN missed measured barriers by 0.12 eV on average."}, "notes": ["The barrier is the least energy, above the lowest form of one isolated vacancy, at which the hops that were found join into one network in three directions. The energy to make the vacancy, its binding to other defects, and zero-point motion are left out.", "The supercell has 56 atoms and repeats every 10.8 Å, with the crystal's lattice held. The vacancy is neutral, since the crystal comes out as a metal. If the real one has a gap, its vacancy may be charged, and have another barrier.", "The potential's own figures come from structures that the learned potential PET-OMat relaxed and DFT didn't. The potential was trained on PBE.", "PET-OMat takes no spins as input, and learned mostly from parallel ones.", "The search follows a limited number of forms and hops, and can miss a lower path.", "Fixed settings of the search for hops, unless a run says otherwise: BFGS relaxes the defect's forms to 0.015 eV/Å or for 150 steps, whichever comes first. Each hop is first relaxed halfway along, in up to 5 of the roomiest ways past the atoms in between. Only hops that may bear on a barrier, and a few more, get a band, by one of those ways. Another way gets one only if its middle lies below that band's top, so a lower way can be missed. A band starts with 5 to 9 images between its ends, and has springs of 1 eV/Å² and the improved tangent. FIRE moves it to 0.3 eV/Å or for 25 steps, and then, with its top image climbing and looser limits for the others, to 0.04 eV/Å or for 80 steps. A band that passes a resting place is split there. A top image that hasn't settled is then moved on its own, by BFGS. A hop is given up if its ends relax to other places, if over 0.12 eV/Å is left on its top image, or if an atom jumps over 2.2 Å between images. In a larger cell BFGS relaxes each form and saddle to 0.01 eV/Å or for 110 steps, with a saddle kept from moving along its unstable mode, or along its band if none is found. It counts as lost there if its fastest atom's distance to one of its 4 nearest neighbours changes by over 0.3 Å. Any band still running 120 minutes into the search is stopped, and so is any relaxation at 180 minutes.", "Fixed settings of the denser bands in PET-OMat: up to 12 hops that still have no saddle, and may decide the easiest path or the barrier that was asked for, get such bands from two starts, and keep the lower. Those have 7 to 35 images between their ends, whatever number the run has set, and springs of 5 eV/Å². FIRE moves them whole for up to 250 steps, and only then do their top images climb, by BFGS. They are given up 220 minutes into the search, and in this potential the search's other two limits on time are 180 minutes longer than usual.", "Fixed settings of DFT's correction of a hop: it takes up to 10 quasi-Newton steps, which start from the potential's force constants and move no atom over 0.2 Å. They end once the next is predicted to change the energy by under 0.02 eV, or 0.06 after the last that is allowed, and that change is added. A saddle whose first forces reach 0.15 eV/Å (rms) is also tested by a step off it, if any step is left.", "The remaining notes are on the crystal's structure and ground state.", "Without a U, r²SCAN can turn an insulating sulfide or selenide with moments into a metal, as r²SCAN did GaV₄S₈ in our tests, though most such metals had no gap in HSE06 either.", "r²SCAN can give a metal moments that are too large, or that the real one lacks, and can choose the wrong order."], "caution": "Some of these results are doubtful; see the notes after them.", "values": {"barrier_in_all_three_directions_eV": 0.69, "hops_calculated_in_DFT": [{"between": "two Cu sites", "length_Å": 4.73, "direction": "along ⟨021⟩", "saddle_above_the_lowest_form_eV": 0.64}, {"between": "two Cu sites", "length_Å": 4.57, "direction": "along ⟨201⟩", "saddle_above_the_lowest_form_eV": 0.69}], "neighbours_of_the_moving_atom": {"at_the_limiting_saddle": "3 Se at 2.34 to 2.68 Å, 3 more Se at 2.79 to 3.16 Å and 1 Zr at 3.45 Å", "nearest_other_atom_there": "Cu at 2.70 Å", "nearest_Se_there_had_they_not_moved": "2.31 to 2.81 Å", "nearest_Se_when_it_is_on_its_lattice_site": "4 at 2.38 Å"}, "by_the_learned_potential_alone": {"barrier_in_all_three_directions_without_size_correction_eV": 0.76, "energies_along_the_limiting_hop_without_size_correction_eV": [0.0, 0.27, 0.58, 0.76, 0.62, 0.56, 0.48, 0.55, 0.69, 0.48, 0.37, 0.44, 0.5, 0.23, 0.0], "limiting_hop_bows_by_Å": 2.1}}, "structure": {"cell": {"a": 7.563, "b": 7.647, "c": 10.735}, "sites": [["Cu", "4e", 0, 0.25, 0.6301], ["Zr", "4a", 0, 0, 0], ["Ti", "4c", 0.25, 0.25, 0.25], ["Se", "8h", 0, 0.0125, 0.2507], ["Se", "8i", 0.25, 0.25, 0.4941]], "relaxed_in": "r²SCAN", "starting_structure": "a calculated one from the Alexandria database"}, "ground_state": {"method": "r²SCAN", "program": "dft", "energy_above_hull_meV_per_atom": 30, "magnetic_order": "ferromagnetic"}, "notes_on_the_results": {"notes": ["As the potential relaxes it, the path of the 0.69 eV hop bows 2.1 Å, so there may be other ways between its ends, which weren't followed.", "The barrier isn't corrected for the strain between the defect and its periodic copies, which is often worth 0.1 eV. The potential's correction, from a cell of 280 atoms (20.1 Å), wasn't applied, since not every form and saddle could be followed into that cell.", "In the potential, and before any correction for the cell's size, the limiting hop has a resting place on the way, 0.28 eV below the saddle.", "The supercell's net moment is 6.6 μB with the vacancy at rest, and 6.5 at the saddle. Each was started from one pattern of spins, and other states of the spins or orbitals, which weren't searched, could shift the barrier.", "On the potential's vacancy and saddle, r²SCAN found forces of 0.08 eV/Å (rms). Relaxing them in r²SCAN moved atoms by up to 0.15 Å. That took 1 step for the vacancy and 2 steps for the saddle.", "The limiting hop has another hump, at 0.69 eV in the potential, which DFT didn't calculate, so the barrier may be higher.", "The easiest path, which crosses the crystal along b, takes 0.64 eV, by a calculation that rests partly on structures which only the potential relaxed.", "In the supercell the potential has 0.73 eV for the saddle that limits its own easiest path, and on the same structures, with no atom moved, a second potential, MACE-MPA-0, has 0.62 eV."]}, "run_times": {"this_property": ["The learned potential PET-OMat, relaxations and nudged elastic bands for a vacancy's hops, then single points of the smaller cell in MACE-MPA-0 (55 atoms, at least 2 paths, minima and saddles relaxed again with 279 atoms): 3.8 min on 16 vCPUs (Intel Xeon).", "The learned potential PET-OMat, finite-difference Hessian to precondition DFT's steps, 3 runs (55 atoms): 28 to 29 s each on 4 vCPUs (Intel Xeon), summing to 86 s.", "r²SCAN single point, 8 runs (55 atoms, 4×4×4 k-mesh, spin-polarised): 2.5 to 15 min each on 16 vCPUs, summing to 68 min.", "Together these used 19 vCPU-hours."]}}